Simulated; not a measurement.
{"formula": "Sr3GeO5", "space_group": "P4/ncc", "property": "point defect", "of": {"defect": "N on O's site", "site": ["O", "16g", 0.163, 0.5755, 0.4023]}, "method": {"name": "HSE06 supercell at one k-point, with the atoms held where r²SCAN left them after a search in PBEsol, and corrected for its size", "program": "VASP 6.6.1, with our DFT code for the band gap and the permittivities, and pydefect 0.10.1 for the correction"}, "notes": ["Charges from +1 to −1 were calculated, in a supercell of 72 atoms whose images lie 10.0 Å apart. There, at one mean-value k-point, away from Γ, VASP relaxed twelve defect structures with PBEsol, and then, with r²SCAN, the best at each charge that the defect held. A relaxation stops, often at its first step in the second functional, once it is predicted to gain under 4 meV more in the first or 8 meV in the second, and that gain is counted. One that runs out of steps may have up to 50 meV left. The size correction (after Kumagai and Oba) uses a static permittivity of 11.0 to 14.0 by axis. Of two sites it is on the one that is lowest at a charge of −1, by 1.58 eV in PBEsol. Its other charges were started only there, and on another site its levels may differ.", "Each charge's spin was chosen at a k-point that splits degenerate levels, and in PBEsol unless another came close there, so a higher one may be the true one. Only the nearest neighbours are listed, so longer bonds may be left out.", "The remaining notes are on the crystal's structure and ground state.", "The gap in r²SCAN is typically 20 to 30% too narrow, by our tests."], "caution": "Some of these results are doubtful; see the notes after them.", "values": {"host_band_gap_eV": 4.62, "stable_charges": [1, 0, -1], "transition_levels": [{"charges": "+1/0", "above_valence_band_eV": 0.47, "below_conduction_band_eV": 4.15}, {"charges": "0/-1", "above_valence_band_eV": 1.42, "below_conduction_band_eV": 3.21}]}, "structure": {"origin_choice": 2, "cell": {"a": 7.073, "c": 11.117}, "sites": [["Sr", "4c", 0.25, 0.25, -0.0114], ["Sr", "8f", 0.0559, 0.9441, 0.25], ["Ge", "4b", 0.75, 0.25, 0], ["O", "4c", 0.25, 0.25, 0.2079], ["O", "16g", 0.163, 0.5755, 0.4023]], "relaxed_in": "r²SCAN", "starting_structure": "a calculated one from the Materials Project"}, "ground_state": {"method": "r²SCAN", "program": "our DFT code", "energy_above_hull_meV_per_atom": 6, "magnetic_order": "none"}, "notes_on_the_results": {"notes": ["VASP then ran HSE06 on three of the defect's structures and on the perfect cell, with the atoms held. Those are the states that were stable in r²SCAN or might become so, and the hybrid hasn't tested any other charge. The valence-band top is the perfect cell's highest level, moved by r²SCAN's step from its k-point to the true top, and the gap of 4.6 eV is HSE06's by our DFT code.", "As the Fermi level rises through the gap, the defect's charge goes from +1 to 0, then −1. (+1/0) lies 0.47 eV above the valence-band top and 4.15 eV below the conduction-band bottom. (0/−1) lies 1.42 eV above the valence-band top and 3.21 eV below the conduction-band bottom.", "Counting from the valence-band top, the study from r²SCAN's energies, in the same gap, has (+1/0) at 0.72 eV; (0/−1) at 1.48 eV.", "At a charge of −1, it has 1 Ge at 1.78 Å and 3 Sr at 2.42 to 2.68 Å, where O had 1 Ge at 1.76 Å and 3 Sr at 2.47 to 2.62 Å. At a charge of 0, with one unpaired electron and 77% of the atoms' spin on one N, it has 1 Ge at 1.83 Å and 3 Sr at 2.49 to 2.70 Å, where O had 1 Ge at 1.76 Å and 3 Sr at 2.47 to 2.62 Å. At a charge of +1, with two unpaired electrons and 84% of the atoms' spin on one N and one O, it has 1 Ge at 1.85 Å and 1 Sr at 2.54 Å, where O had 1 Ge at 1.76 Å and 3 Sr at 2.47 to 2.62 Å (of which 2 Sr are now 2.79 to 2.83 Å away).", "In the study in r²SCAN, the last hole at a charge of +1 is bound hardly more deeply, if at all, than one that traps itself in the perfect crystal, which gains 0.84 eV with its self-interaction avoided. So it may belong or pass to the host, and that charge may not be stable. HSE06 often makes so wide a gap too narrow, by a few tenths of an eV or, in the widest, by over 2 eV, so levels may lie further from one edge or both than is given, and one just inside the true gap may be missed.", "The remaining notes are on the crystal's structure and ground state.", "The crystal's relaxation moved far from the starting structure."], "on_the_method": {"known_error": "Only two deep acceptors' levels were checked, which were 0.06 and 0.13 eV deeper than measured."}}, "run_times": {"this_property": ["Our DFT code, r²SCAN single point (36 atoms, 16 k-points): 11 s on 4 vCPUs (AMD EPYC).", "Our DFT code, HSE06 single point with band energies (36 atoms, 18 k-points, bands at 1 k-point): 2.1 min on 16 vCPUs (AMD EPYC).", "Our DFT code, r²SCAN single point with band energies (36 atoms, 32 k-points, bands at 4 k-points): 17 s on 4 vCPUs (AMD EPYC).", "Our DFT code, r²SCAN DFPT Γ-point phonons, permittivity and Born charges with their ground state (36 atoms, 16 k-points, further k-points of its own for the field's response): 82 s on 16 vCPUs (AMD EPYC).", "pydefect, finite-size charge corrections, 13 runs: 2 to 3 s each on 4 vCPUs, summing to 27 s.", "Its runs, timed or not, include those on the perfect crystal, and the semilocal search for the defect's structures."]}}